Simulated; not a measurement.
{"formula": "MoPt2Ge2Si", "space_group": "Pmc2_1", "property": "Bader charges", "method": {"name": "r²SCAN, with Bader's analysis of the density", "program": "our DFT code", "known_error": "In our tests on over 100 crystals, our DFT code's and VASP's mean charges of an element differed by 0.01 e in the median, and by about 0.3 e at most, in perchlorates, where our DFT code's match a calculation with all the electrons."}, "notes": ["Sites are numbered by element in the order of the structure's list, and are given only where an element's atoms differ by 0.05 e or more.", "A Bader charge is not an oxidation state: in a salt it's usually smaller, and in an alloy it also counts how the atoms share the space.", "Our own script averages the atoms' charges, and gives any maximum of the density on a bond between two like atoms of a non-metal or metalloid to those atoms.", "Electrons between the atoms, as in an electride, count as an atom's unless the density has a maximum there.", "The values leave out spin–orbit coupling."], "values": {"mean_charges_e": {"Mo": 0.47, "Pt": -0.84, "Ge": 0.39, "Si": 0.45}, "charges_of_unlike_sites_e": {"Pt1": -1.08, "Pt2": -0.61, "Ge1": 0.49, "Ge2": 0.29}, "mean_basin_volumes_Å3": {"Mo": 14.8, "Pt": 19.1, "Ge": 13.9, "Si": 12.4}}, "structure": {"cell": {"a": 3.544, "b": 9.417, "c": 5.591}, "sites": [["Mo", "2a", 0, 0.1015, 0], ["Pt", "2a", 0, 0.2047, 0.4952], ["Pt", "2b", 0.5, 0.4628, 0.4972], ["Ge", "2a", 0, 0.3775, 0.1665], ["Ge", "2b", 0.5, 0.2745, 0.8125], ["Si", "2b", 0.5, 0.0626, 0.326]], "relaxed_in": "r²SCAN", "starting_structure": "a calculated one from the Open Quantum Materials Database"}, "ground_state": {"method": "r²SCAN", "program": "our DFT code", "energy_above_hull_meV_per_atom": 1, "magnetic_order": "none"}, "run_times": {"this_property": ["Our DFT code, r²SCAN single point with Bader charges (12 atoms, 462 k-points): 84 s on 4 vCPUs (AMD EPYC)."]}}